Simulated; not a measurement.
{"property": "capture of carriers at a defect's level", "host": "zinc-blende AlAs", "formula": "AlAs", "space_group": "F-43m", "defect": "Ni on a site of Al", "symbol": "Ni_Al", "level": "(0/-1)", "series": ["Capture at the levels of Ni_Al in zinc-blende AlAs", "Capture at the (0/-1) level of Ni_Al in zinc-blende AlAs, alone and with a neighbouring defect", "Capture at the (0/-1) level of defects on a site of Al in zinc-blende AlAs", "Capture at the (0/-1) level of Ni on a cation's site, in several hosts"], "method": "Every value is calculated by DFT, and not measured, in our plane-wave PAW DFT code. Each is under its method's name: the screened hybrid HSE06; DD-r²SCAN, which is r²SCAN with a share of 1/ε∞ = 0.121 of unscreened exact exchange; the middle-range hybrid HISS; or plain r²SCAN, whose gap is too narrow. The cell has 216 sites, on r²SCAN's lattice, with a shifted 2×2×2 k-mesh and smooth cutoffs centred on 360 eV (HSE06 and HISS) and 480 eV (DD-r²SCAN and r²SCAN). The defect's runs and the band edges take large frozen cores for As. Each charge's start came from a search of many sites, shapes and spins in r²SCAN and HSE06. HSE06 relaxed those starts. To find two states that a downhill path joins, one charge's structure is then given the other charge and relaxed. Each method relaxed both states at those spins, and followed each along the line through the minima, with closed shells kept unpolarised. Lower electronic states were searched for at both minima's structures, and not at the other points. The points take a looser SCF tolerance than the default, which moved a test's energy by under 0.2 meV. Where the carrier leaves its orbital on the defect, the difference of the two curves is extended as a straight line. Levels have Kumagai and Oba's correction (Phys. Rev. B 89, 195205), and count from that method's own band edges. The ions beyond the cell are added, as a second vibration that a point charge displaces, to the relaxation energies, Huang–Rhys factors, light, barriers and cross-sections. Cross-sections follow Alkauskas, Yan and Van de Walle (Phys. Rev. B 90, 075202), on each method's anharmonic curves. All take HSE06's electron–phonon coupling with the bands within 26 meV of the edge, uncorrected for the cell's charge, and a point charge's Sommerfeld factor at HSE06's harmonic mean mass. That analysis is by our own code. There is no spin–orbit coupling, dispersion term, vibrational entropy or narrowing of the gap by vibrations.", "lab_check": {"result": "This kind missed most of the marks that were set before it was compared with measurements. Only its levels passed. The figures are HSE06's, mostly for Si, Ge and GaN, and no gate oxide or silicon nitride was checked.", "levels": "Passed in HSE06 and DD-r²SCAN, and missed in the other two. 55 of 57 were found, and missed by 0.13 eV on average (10% of the gap), and by up to 0.67. DD-r²SCAN's missed by 0.13, HISS's by 0.18 and r²SCAN's by 0.28. Differences within a host missed by 0.14 eV, which is 90% of their mean size, though those over 0.2 eV had the right sign in 93% of pairs. The only three in oxides (Ga₂O₃ and ZnO) were all about 0.4 eV too shallow (34 to 71% of their depth). HSE06's gaps of GaN and AlN are 8% too narrow, and the other hybrids' 5 to 16% too wide. Oxides' gaps may be further off.", "relaxation_energies": "Missed. 20 were too large by 0.17 eV on average (53% of the measured mean), as an offset and not a factor, and the other hybrids' were larger still. In GaN about 0.07 eV of that comes from how the measured ones are defined. Changes within a host were good to 28%, and those over 0.1 eV had the right sign in 96% of pairs. Ten phonon energies were 37% too low, largely as they leave out the ions beyond the cell.", "light": "Missed. All 16 energies were too low, by 0.45 eV on average (17%; DD-r²SCAN's missed by 12% and HISS's by 11%) and by up to 1.3 in ZnO, though changes over 0.2 eV within a host all had the right sign. Ten widths in GaN were within 11% on average, but their order was unreliable.", "cross_sections": "Missed badly. 30 of 44 got a value. The 16 that release under three times their relaxation energy were off by a median factor of 10, and by up to 10⁵. The other 14 were off by a median factor of about 6,000, and by up to 10¹⁰ or more, nearly all too low, as were all 7 at attractive centres.", "barriers": "Missed. The cross-sections' own had a value for only 11, which missed by 0.02 eV on average, or as much as their size. Of the 16 classical barriers on the curves, 8 were under 0.1 eV, and the rest were 0.12 to 2.3 eV. So a high barrier or a small cross-section here doesn't show that the real capture is slow."}, "known_error": "A random sample, of 69 levels of 25 defects, was repeated in HSE06 in a cell about twice as large, at one k-point. In gaps over 2 eV the levels moved by 0.3% of the gap on average, the relaxation energies by 1.5% of their mean and the barriers by 5% of theirs. In narrower gaps those were 1.3%, 7% and 27%, the last mostly in a few cases. Cross-sections typically moved under twofold, but at worst by over 10⁵ (in Ge). By the later, fuller set of those repeats, about one in nine distances between the minima, and one in seven Huang–Rhys factors, moved by 10% or more. Searching 26 crossings in all coordinates changed their barriers by about 20% of their mean, and lowered 5 by over 0.1 eV. In a small cell, VASP's HSE06 repeated 172 sums of the two relaxation energies to 0.3% of their mean in the wider gaps, and to 0.5% in the narrower. In one more it ended in another electronic state, and was 55% higher. A barrier that rests on an extended curve is rough. Searching 47 defects again, with three times the random moves, found a state that was over 0.1 eV lower at 5 of their 154 stable charges (3%), all in oxides.", "definitions": "Q is the mass-weighted distance along the straight line from the higher charge's minimum (x = 0) to the lower's (x = 1). A charge's relaxation energy is its energy at the other's structure above its own minimum. Its phonon energy is from the cell's curvature along Q about that minimum, and its Huang–Rhys factor counts the phonons in its relaxation. A barrier on the curves is the least classical energy at which the two states meet, with the carrier at its band's edge. Tunnelling or a crossing off the line can make a real activation energy far lower, and a repulsive centre's field adds to it. Marcus's is (released − λ)²/4λ, for the mean relaxation energy λ, where the two are within twofold. A capture is inverted if it releases more than the final charge's relaxation energy. Light's energies are vertical ones, between the level and that band's edge. They're given where they lie in the gap and both charges keep the carrier on the defect, and don't show that it glows. A width is at half height, for a Gaussian. It takes one vibration along the line for all those in the cell, and so is narrower than they would give wherever soft and stiff ones both take part. A cross-section is for direct capture by many phonons alone, into one final structure, and is the coefficient over √(3kT/m), with the density-of-states mass. It leaves out capture through excited or hydrogen-like states, other vibrations, Auger capture and light, so a real one can be far larger. The carrier is taken to be in its band, though many oxides trap holes by themselves. A host's atom between the sites, with an empty site beside it, has sometimes just swung aside by about 1 Å, with its bonds whole. A small v is a vacancy.", "notes_with_values_in_HSE06_unless_they_name_another_method": ["Some of these results are doubtful; see the notes after them."], "band_gap_eV": {"HSE06": 2.08, "DD-r²SCAN": 2.35, "HISS": 2.38, "r²SCAN": 1.81}, "level_above_valence_band_eV": {"HSE06": 0.46, "DD-r²SCAN": 0.63, "HISS": 0.41, "r²SCAN": 0.66}, "distance_between_the_minima_u½Å": {"HSE06": 1.97, "DD-r²SCAN": 1.89, "HISS": 2.29, "r²SCAN": 1.91}, "longest_move_of_an_atom_Å": {"HSE06": 0.14, "DD-r²SCAN": 0.13, "HISS": 0.14, "r²SCAN": 0.12}, "part_of_each_relaxation_energy_from_ions_beyond_the_cell_eV": 0.03, "states": [{"charge": 0, "net_spin_μB": 3, "structure_in_HSE06": "One Ni lies on a 4-fold site of Al, with 4 As at 2.39 Å.", "relaxation_energy_eV": {"HSE06": 0.16, "DD-r²SCAN": 0.17, "HISS": 0.16, "r²SCAN": 0.15}, "phonon_energy_meV": {"HSE06": 17, "DD-r²SCAN": 18, "HISS": 17, "r²SCAN": 17}, "Huang_Rhys_factor": {"HSE06": 8.3, "DD-r²SCAN": 8.4, "HISS": 8.7, "r²SCAN": 7.8}}, {"charge": -1, "net_spin_μB": 2, "structure_in_HSE06": "One Ni lies on a 4-fold site of Al, with 4 As at 2.42 Å.", "relaxation_energy_eV": {"HSE06": 0.18, "DD-r²SCAN": 0.18, "HISS": 0.18, "r²SCAN": 0.16}, "phonon_energy_meV": {"HSE06": 18, "DD-r²SCAN": 19, "HISS": 18, "r²SCAN": 18}, "Huang_Rhys_factor": {"HSE06": 9.0, "DD-r²SCAN": 8.6, "HISS": 9.2, "r²SCAN": 8.0}}], "electron_capture": {"reaction": "Ni_Al(0) + e⁻ → Ni_Al(-1)", "centre": "neutral", "energy_released_eV": {"HSE06": 1.63, "DD-r²SCAN": 1.71, "HISS": 1.97, "r²SCAN": 1.15}, "barrier_rests_on_an_extended_curve_in": "HSE06, DD-r²SCAN, HISS and r²SCAN", "barrier_on_the_curves_eV": {"HSE06": "over 2.5", "DD-r²SCAN": "over 2.5", "HISS": "over 2.5"}, "Marcus's_barrier_eV": {"HSE06": "over 2.5", "DD-r²SCAN": "over 2.5", "HISS": "over 2.5", "r²SCAN": 1.63}, "emitted_light_eV": {"HSE06": 1.44, "DD-r²SCAN": 1.53, "HISS": 1.78, "r²SCAN": 1.0}, "its_width_at_0_K_eV": {"HSE06": 0.15, "DD-r²SCAN": 0.16, "r²SCAN": 0.14}, "absorbed_light_that_frees_the_carrier_eV": {"HSE06": 1.79, "DD-r²SCAN": 1.89, "HISS": 2.13, "r²SCAN": 1.3}, "doubts_on_the_cross_section": "In HSE06 the capture releases over three times its relaxation energy, where one vibration gives far too little, and other routes usually take over.", "direct_multiphonon_cross_section_at_300_K_cm²": {"HSE06": "under 1e-24", "DD-r²SCAN": "under 1e-24", "HISS": "under 1e-24", "r²SCAN": "under 1e-24"}, "in_HSE06": {"coupling_eV_per_u½Å": 0.0034, "coupling_taken_at": "Ni_Al(-1)", "Sommerfeld_factor_at_300_K": 1.0}}, "hole_capture": {"reaction": "Ni_Al(-1) + h⁺ → Ni_Al(0)", "centre": "attractive", "energy_released_eV": {"HSE06": 0.46, "DD-r²SCAN": 0.63, "HISS": 0.41, "r²SCAN": 0.66}, "barrier_rests_on_an_extended_curve_in": "HSE06, DD-r²SCAN, HISS and r²SCAN", "barrier_on_the_curves_eV": {"HISS": 0.06}, "Marcus's_barrier_eV": {"HSE06": 0.12, "DD-r²SCAN": 0.3, "HISS": 0.08, "r²SCAN": 0.41}, "emitted_light_eV": {"HSE06": 0.29, "DD-r²SCAN": 0.46, "HISS": 0.25, "r²SCAN": 0.51}, "its_width_at_0_K_eV": {"HSE06": 0.13, "DD-r²SCAN": 0.15, "r²SCAN": 0.14}, "absorbed_light_that_frees_the_carrier_eV": {"HSE06": 0.64, "DD-r²SCAN": 0.82, "HISS": 0.6, "r²SCAN": 0.81}, "doubts_on_the_cross_section": "The coupling is that of one of several orbitals of nearly the same energy, so the carrier's own may differ. An attractive centre often captures much faster through its hydrogen-like states.", "direct_multiphonon_cross_section_at_300_K_cm²": {"HSE06": 1.2e-15, "DD-r²SCAN": 1.2e-17, "HISS": 2e-14, "r²SCAN": 4.3e-19}, "its_range_among_the_hybrids_in_decades": 3.2, "in_HSE06": {"coupling_eV_per_u½Å": 0.011, "coupling_taken_at": "Ni_Al(0)", "Sommerfeld_factor_at_300_K": 8.0, "coefficient_at_300_K_cm³_per_s": 1.5e-08, "cross_section_cm²": {"150 K": 4.1e-16, "450 K": 2.5e-15}, "its_activation_energy_near_300_K_eV": 0.05}}, "agreement_between_methods": {"the_level_lies": {"in the gap's lower half": "HSE06, DD-r²SCAN, HISS and r²SCAN"}, "the_lower_barrier_on_the_curves_is": {"the hole's": "HSE06, DD-r²SCAN, HISS and r²SCAN"}, "the_electron's_capture_is": {"inverted": "HSE06, DD-r²SCAN, HISS and r²SCAN"}, "the_hole's_capture_is": {"inverted": "HSE06, DD-r²SCAN, HISS and r²SCAN"}, "range_of_λ_among_the_hybrids_as_percent_of_its_mean": 2}, "atoms_in_HSE06": {"orbital_that_takes_the_carrier": "By Löwdin's projections at x = 0.5 and one k-point, which can make like atoms differ, it has 42% on Ni1 (mostly d) and 26% on As4 (mostly p), and 4% on the half of the atoms that is furthest from the defect.", "bonds_and_near_distances_that_change_most_Å_from_0_to_-1": ["Al5–As4 2.468 → 2.424", "Al6–As4 2.468 → 2.424", "Al2–As4 2.467 → 2.424", "Al7–As3 2.468 → 2.429", "Al3–As2 2.468 → 2.429", "Al1–As1 2.468 → 2.429"], "columns": "atom | place at x = 0, in Å from the defect's middle | move to x = 1, in Å | moments at x = 0 and 1, in μB | Bader charges likewise", "nearest_atoms": ["Ni1 | 0.00 0.00 0.00 | 0.06 0.06 0.06 | 1.55 1.54 | 0.44 0.54", "As1 | -1.38 1.38 -1.38 | -0.01 -0.03 -0.02 | 0.20 0.07 | -1.67 -1.80", "As2 | -1.38 -1.38 1.38 | -0.01 -0.02 -0.03 | 0.20 0.07 | -1.66 -1.80", "As3 | 1.38 -1.38 -1.38 | -0.03 -0.02 -0.02 | 0.20 0.07 | -1.66 -1.80", "As4 | 1.38 1.38 1.38 | 0.08 0.08 0.08 | 0.20 0.03 | -1.67 -1.87", "Al1 | -2.82 0.00 -2.82 | 0.00 0.01 -0.01 | 0.02 0.00 | 2.06 2.07", "Al2 | 2.82 0.00 2.82 | 0.02 0.03 0.02 | 0.02 0.01 | 2.06 2.07", "Al3 | -2.82 -2.82 0.00 | -0.01 -0.01 0.01 | 0.02 0.00 | 2.06 2.07", "Al4 | -2.82 0.00 2.82 | 0.02 -0.03 -0.03 | 0.02 0.01 | 2.06 2.06", "Al5 | 0.00 2.82 2.82 | 0.03 0.02 0.02 | 0.02 0.01 | 2.06 2.07", "Al6 | 2.82 2.82 0.00 | 0.02 0.02 0.03 | 0.02 0.01 | 2.06 2.07", "Al7 | 0.00 -2.82 -2.82 | 0.01 -0.01 -0.01 | 0.02 0.00 | 2.06 2.07"]}, "curves_in_HSE06": {"columns": "x | Q in u½Å | the cell's energy in eV above its own minimum, of Ni_Al(0) | of Ni_Al(-1). Brackets mark a point that the curve leaves out, as one charge's electrons are changing their state there or before it, and a dash one that wasn't obtained.", "points": ["-4.46 | -8.79 | 2.576 | –", "-3.21 | -6.33 | 1.386 | –", "-2.07 | -4.09 | 0.592 | –", "-1.00 | -1.96 | 0.139 | (0.442)", "0.00 | 0.00 | 0.000 | 0.154", "0.25 | 0.49 | 0.009 | 0.087", "0.50 | 0.99 | 0.035 | 0.039", "0.75 | 1.48 | 0.078 | 0.010", "1.00 | 1.97 | 0.135 | 0.000", "1.95 | 3.84 | (0.464) | 0.142", "2.95 | 5.82 | (0.977) | 0.600", "3.98 | 7.85 | – | 1.397", "5.08 | 10.00 | – | 2.593"]}, "host_crystal": {"primitive_cell_Å": ["2.8394 -2.8394 0.0000", "-2.8394 0.0000 -2.8393", "2.8394 2.8394 0.0000"], "supercell_matrix": [[-3, -6, -3], [-3, 0, 3], [-3, 0, -3]], "nearest_image_Å": 17, "means_over_directions_in_r²SCAN": {"optical_permittivity": 8.26, "static_permittivity": 10.3, "mean_longitudinal_optical_phonon_meV": 49}, "masses_of_one_band_and_valley_in_HSE06": {"electron": {"density_of_states": 0.35, "harmonic_mean": 0.31}, "hole": {"density_of_states": 0.94, "harmonic_mean": 0.25}}}, "notes_on_the_results": {"notes_with_values_in_HSE06_unless_they_name_another_method": ["In HISS the carrier changes its orbital on the defect between the minima. The curves keep to one orbital, so barriers beyond that change are less sure.", "In HISS a second electron changes its orbital between the two states, so a real capture probably passes through an excited state."]}, "run_times": ["HSE06 relaxation and search for lower electronic states in our DFT code, 3 runs (216 atoms): 75 to 108 s each on one H100.", "HSE06 in our DFT code: both charges' relaxations, the points of both curves, and the searches for lower electronic states (216 atoms): 705 s on one H100.", "HSE06 relaxation of the perfect supercell, and band edges in the primitive cell, in our DFT code (216 atoms): 20 s on one H100.", "HSE06 electron–phonon couplings with the band edges in our DFT code (216 atoms): 566 s on one H100.", "DD-r²SCAN in our DFT code: both charges' relaxations, the points of both curves, and the searches for lower electronic states (216 atoms): 1,262 s on one H100.", "DD-r²SCAN relaxation of the perfect supercell, and band edges in the primitive cell, in our DFT code (216 atoms): 24 s on one H100.", "HISS in our DFT code: both charges' relaxations, the points of both curves, and the searches for lower electronic states (216 atoms): 1,026 s on one H100.", "HISS relaxation of the perfect supercell, and band edges in the primitive cell, in our DFT code (216 atoms): 25 s on one H100.", "r²SCAN in our DFT code: both charges' relaxations, the points of both curves, and the searches for lower electronic states (216 atoms): 5,654 s on 32 vCPUs (Intel Xeon 6975P-C).", "r²SCAN relaxation of the perfect supercell, and band edges in the primitive cell, in our DFT code (216 atoms): 101 s on 32 vCPUs (AMD EPYC 9755)."]}